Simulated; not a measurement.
{"formula": "MnInVF6", "space_group": "C2", "property": "band gap", "method": {"name": "HSE06, without phonons or spin–orbit coupling", "program": "dft", "known_error": "In our tests on 44 magnetic insulators of 3d metals, HSE06 missed the measured gap, mostly an edge of absorption, by 0.7 eV on average, and was usually too wide."}, "notes": ["Excitations within a partly filled d shell can absorb light far below this gap.", "HSE06 with spin–orbit coupling isn't set up here for magnets.", "Spin–orbit coupling, which is left out, may change this gap.", "Coordinates of k are in the reciprocal axes of the conventional cell.", "The remaining notes are on the crystal's structure and ground state.", "r²SCAN+U can choose the wrong magnetic order, or give one to a crystal that really has none.", "With a U, an order of the d orbitals can distort a crystal far more than it really does."], "caution": "The crystal's structure or ground state is in some doubt; see the notes after the results.", "structure": {"cell": {"a": 5.537, "b": 9.489, "c": 5.779, "beta": 90.11}, "sites": [["Mn", "2a", 0, 0, 0], ["In", "2b", 0, 0.6805, 0.5], ["V", "2a", 0, 0.3372, 0], ["F", "4c", 0.1251, 0.1809, 0.1823], ["F", "4c", 0.1704, 0.4703, 0.1881], ["F", "4c", 0.201, 0.8519, 0.1922]], "relaxed_in": "r²SCAN+U (U = 1.7 eV on Mn and 1 eV on V)", "starting_structure": "a calculated one from the Alexandria database"}, "values": {"band_gap_eV": 3.09, "gap_type": "direct", "valence_top_at": "zone-boundary point k = (0, 1, 0.5)", "conduction_bottom_at": "zone-boundary point k = (0, 1, 0.5)", "least_direct_gap_eV": 3.09, "band_gap_with_spin_orbit_eV": null, "sizes_of_the_largest_moments_within_atomic_spheres_μB": {"Mn": 4.27, "V": 1.54}}, "ground_state": {"method": "r²SCAN+U", "program": "dft", "energy_above_hull_meV_per_atom": 53, "band_gap_eV": 1.6, "magnetic_order": "ferromagnetic", "kind_of_order_is_decided_in_this_method": false}, "notes_on_the_results": {"notes": ["Both edges belong to the majority spin.", "The remaining notes are on the crystal's structure and ground state.", "The crystal's relaxation began in space group P312 with 9 atoms in the primitive cell, and didn't keep that symmetry.", "The magnetic order is undecided, since the lowest states are too close to rank with confidence.", "The gap depends on the order: in r²SCAN+U and on the same k-points, another state, with opposed spins and no net moment, has a gap that is 0.13 eV wider."]}, "run_times": {"this_property": ["HSE06 single point with band energies (9 atoms, 48 k-points, bands at 4 k-points, spin-polarised): 48 s on 16 vCPUs (AMD EPYC)."]}}